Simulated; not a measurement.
{"formula": "CrPd2Si3", "space_group": "Pmc2_1", "property": "Bader charges", "method": {"name": "r²SCAN, with Bader's analysis of the density", "program": "our DFT code", "known_error": "In our tests on over 100 crystals, our DFT code's and VASP's mean charges of an element differed by 0.01 e in the median, and by about 0.3 e at most, in perchlorates, where our DFT code's match a calculation with all the electrons."}, "notes": ["Sites are numbered by element in the order of the structure's list, and are given only where an element's atoms differ by 0.05 e or more.", "A Bader charge is not an oxidation state: in a salt it's usually smaller, and in an alloy it also counts how the atoms share the space.", "Our own script averages the atoms' charges, and gives any maximum of the density on a bond between two like atoms of a non-metal or metalloid to those atoms.", "Electrons between the atoms, as in an electride, count as an atom's unless the density has a maximum there.", "The remaining notes are on the crystal's structure and ground state.", "r²SCAN puts the magnetic metals Cr, Fe and Co too low in energy beside many of their compounds, so one that has been made can seem unstable, most of all where that element is among its competing phases.", "r²SCAN can give a metal moments that are too large, or that the real one lacks, and can choose the wrong order."], "caution": "The crystal's structure or ground state is in some doubt; see the notes after the results.", "values": {"mean_charges_e": {"Cr": 0.45, "Pd": -0.64, "Si": 0.28}, "charges_of_unlike_sites_e": {"Pd1": -0.69, "Pd2": -0.59, "Si1": 0.49, "Si2": 0.07, "Si3": 0.27}, "mean_basin_volumes_Å3": {"Cr": 10.5, "Pd": 16.6, "Si": 12.8}}, "structure": {"cell": {"a": 3.334, "b": 9.035, "c": 5.449}, "sites": [["Cr", "2a", 0, 0.1086, 0], ["Pd", "2a", 0, 0.1986, 0.4993], ["Pd", "2b", 0.5, 0.4608, 0.4903], ["Si", "2a", 0, 0.3657, 0.1592], ["Si", "2b", 0.5, 0.0394, 0.3], ["Si", "2b", 0.5, 0.2754, 0.8247]], "relaxed_in": "r²SCAN", "starting_structure": "a guess, made by putting other elements into a known structure and scaling its cell"}, "ground_state": {"method": "r²SCAN", "program": "our DFT code", "energy_above_hull_meV_per_atom": 90, "magnetic_order": "antiferromagnetic"}, "notes_on_the_results": {"notes": ["The remaining notes are on the crystal's structure and ground state.", "Against the structure on which the magnetic orders were first compared, the lowest one's relaxation strains the crystal by up to 1.8% and shifts atoms by up to 0.05 Å."]}, "run_times": {"this_property": ["Our DFT code, r²SCAN single point with Bader charges (24 atoms, 280 k-points, spin-polarised): 98 s on 16 vCPUs (AMD EPYC)."]}}